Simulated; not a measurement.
{"formula": "V5Fe6Al", "space_group": "Immm", "property": "relaxed structure and formation energy", "method": {"name": "r²SCAN", "program": "dft", "known_error": "On magnetic metals in our tests, it missed measured formation enthalpies by 0.08 eV per atom and volumes by 2% on average. Its competing phases and elements may have used any of our builds. Put on one zero, their energies agreed within 0.13 meV per atom in nine of ten, but about one magnetic run in fifty ended in another state."}, "notes": ["A learned potential took the relaxation's first steps, and DFT finished it. No distortion of lower symmetry was looked for, except any that an order of spins or orbitals brings, so the crystal may be unstable against one.", "The hull is built from a list of measured and predicted phases of these elements, in the same method. Most of those were relaxed by a learned potential and then loosely by DFT, which in a few left the potential's cell as it was.", "In our tests the cohesive energies of 22 transition metals missed by 0.4 eV per atom on average, and a compound carries its elements' errors in proportion.", "The states at the Fermi level are averaged over about 0.1 eV.", "A label such as V1 counts that element's sites, in the structure's order.", "The formation energy is relative to bcc V, ferromagnetic bcc Fe and fcc Al.", "Our list of phases has no other structure of this formula, so none was compared.", "r²SCAN puts the magnetic metals Cr, Fe and Co too low in energy beside many of their compounds, so one that has been made can seem unstable, most of all where that element is among its competing phases. In our tests, the formation energies of CoSb, Co₂P, Zr₂Co, HfCo₂, FeGe, FeSi and Cr₃Si lay about 0.1 to 0.2 eV per atom above measured ones, but those of Pt's alloys with Cr or Fe (CrPt₃, FePt, FePt₃ and Fe₃Pt) lay about as far below.", "r²SCAN can give a metal moments that are too large, or that the real one lacks, and can choose the wrong order."], "structure": {"cell": {"a": 4.149, "b": 5.857, "c": 12.375}, "sites": [["V", "2a", 0, 0, 0], ["V", "4i", 0, 0, 0.3372], ["V", "4j", 0.5, 0, 0.1676], ["Fe", "4h", 0, 0.2596, 0.5], ["Fe", "8l", 0, 0.2452, 0.1704], ["Al", "2d", 0.5, 0, 0.5]], "relaxed_in": "r²SCAN", "before_relaxation": {"source": "a calculated one from the Alexandria database", "space_group": "Immm", "cell": {"a": 4.065, "b": 5.711, "c": 12.19}, "sites": [["V", "2a", 0, 0, 0], ["V", "4i", 0, 0, 0.3353], ["V", "4j", 0.5, 0, 0.1671], ["Fe", "4h", 0, 0.2561, 0.5], ["Fe", "8l", 0, 0.2473, 0.1689], ["Al", "2d", 0.5, 0, 0.5]]}}, "values": {"formation_energy_eV_per_atom": -0.104, "energy_above_hull_meV_per_atom": 71, "cohesive_energy_eV_per_atom": 4.68, "band_gap_eV": 0.0, "states_at_fermi_level_per_eV_per_atom": 0.9, "unenhanced_sommerfeld_coefficient_mJ_per_K2_per_mol_of_atoms": 2.12, "density_g_per_cm3": 6.81, "volume_Å3_per_atom": 12.53, "magnetic_order": "ferrimagnetic", "kind_of_order_is_decided_in_this_method": true, "net_moment_μB_per_formula_unit": 4.9, "dimensions_of_bonding": 3, "is_polar": false, "nearest_neighbours_Å": {"V–Fe": 2.5, "Fe–Al": 2.57}, "neighbours": {"V1": "8 Fe (4 at 2.51 and 4 at 2.55 Å), 2 Al at 2.93 Å and 4 V at 2.93 Å", "V2": "8 Fe (2 at 2.51, 2 at 2.52 and 4 at 2.56 Å), 2 Al at 2.89 Å and 4 V (2 at 2.93 and 2 at 2.95 Å)", "V3": "8 Fe (2 at 2.50, 2 at 2.51 and 4 at 2.52 Å) and 6 V (4 at 2.93 and 2 at 2.95 Å)", "Fe1": "6 V (4 at 2.51 and 2 at 2.52 Å), 2 Al at 2.57 Å and 6 Fe (1 at 2.82, 4 at 2.96 and 1 at 3.04 Å)", "Fe2": "7 V at 2.50 to 2.56 Å, 1 Al at 2.58 Å and 6 Fe at 2.86 to 2.98 Å", "Al": "8 Fe (4 at 2.57 and 4 at 2.58 Å) and 6 V (4 at 2.89 and 2 at 2.93 Å)"}, "lowest_mixture_of_other_formulas": [{"formula": "VFe2", "space_group": "I4/mmm", "share_of_atoms": 0.667, "formation_energy_eV_per_atom": -0.127, "structure_is_by_analogy": true}, {"formula": "V3Al", "space_group": "Fm-3m", "share_of_atoms": 0.222, "formation_energy_eV_per_atom": -0.278, "structure_is_from": "our own calculations"}, {"formula": "Fe2VAl", "space_group": "Fm-3m", "share_of_atoms": 0.111, "formation_energy_eV_per_atom": -0.264, "structure_is_from": "the Materials Project"}], "energy_above_that_mixture_meV_per_atom": 71}, "run_times": {"relaxation_and_ground_state": ["The learned potential PET-OMat, first guess at the structure, which DFT may not use (12 atoms): 12 s on 4 vCPUs (AMD EPYC).", "r²SCAN single point, 2 runs (12 atoms, spin-polarised): 40 s (64 k-points) and 75 s (243 k-points, light settings) on 4 vCPUs (AMD EPYC).", "r²SCAN relaxation, 2 runs (spin-polarised): 20 s (12 atoms, 243 k-points, 8 steps) and 29 s (24 atoms, 140 k-points, 6 steps) on 16 vCPUs (AMD EPYC).", "r²SCAN single point, 5 runs (12 atoms, light settings): from 13 s (320 k-points) to 34 s (243 k-points, spin-polarised) on 4 vCPUs (AMD EPYC), summing to 2.2 min.", "r²SCAN single point, 84 runs (spin-polarised): from 7 s to 54 s (both of those: 12 atoms, 320 k-points, light settings) on 16 vCPUs (AMD EPYC), summing to 31 min.", "r²SCAN single point with band energies (12 atoms, 576 k-points, bands at 249 k-points, spin-polarised): 25 s on 16 vCPUs (AMD EPYC).", "Together these used 8.8 vCPU-hours."]}}